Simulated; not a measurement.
{"film": "amorphous In–Ga–Zn oxide (In:Ga:Zn = 1:2:1)", "defect": "an oxygen vacancy", "method": "Plane-wave PAW DFT in VASP 6.6.1, with the potentials In_d, Ga_d_GW, Zn, O and H, at 450 eV, in a periodic amorphous cell of about 72 metal atoms, made self-consistent at the one k-point (¼, ¼, ¼). Each run begins with a rough one in PBEsol, which in a charged cell gives a BRMIX warning, as it starts from neutral atoms. Every run is a single point at a structure that r²SCAN relaxed in our DFT code, in a cell that a learned potential had quenched. A defect's structure is a minimum from a search about one site. It needn't be the lowest there, nor its charge the stable one. The cell has one defect for about 100 O, and a uniform background cancels any charge. Its O are matched to the perfect film's by the least movement, which also names any vacant site, and a distance from the defect is from the nearest of that site and its H. r²SCAN and LAK are meta-GGAs, and HSE06 is a screened hybrid. A hyperfine coupling, as ESR or ENDOR sees it, is between the cell's one unpaired electron and a nucleus, with the atoms at rest, scalar relativity and no spin–orbit coupling. It has an isotropic (Fermi contact) part and a dipolar one, and its principal values include both. The core's polarisation is included for O, and left out for the metals. The nuclear g-factors are 5.586 for ¹H, −0.758 for ¹⁷O, 1.231 for ¹¹⁵In, 1.344 for ⁶⁹Ga and 0.350 for ⁶⁷Zn, from PySCF's table. An atom's spin is that within its own sphere, so the atoms' spins add up to less than one, and H's small sphere holds only about 37% of a neutral H atom's. The spread is the share of the atoms over which the spin lies, by the participation ratio of their spins' sizes. The pattern's standard deviation is that in field of all the ESR lines together, resolved splittings included, from the couplings of all the cell's In, Ga and H, taken as those isotopes, over all directions, at a g of 2 and in a much greater field. It isn't one line's width, and where one nucleus gives most of it, ESR may see separate lines. In, Ga and Zn count as bonded to O within 2.65, 2.35 and 2.5 Å, and to H within 2.45, 2.2 and 2.25, and H to O within 1.3.", "film's_making": "The film is modelled by 8 cubic, periodic and stoichiometric cells of 171 atoms, with no surface and no hydrogen of their own. A learned potential cooled each from a melt, at 10 K/ps from 1,900 to 700 K, at no pressure. r²SCAN relaxed the cells to zero pressure, though a cube keeps a shear stress of about 1 GPa, and aged them: it put a vacancy (neutral, and +2) or a proton at each O, or a hydride beside each metal atom, relaxed, undid that and relaxed again, and kept any form that was over 0.04 eV lower with no O–O or metal–metal bond. A wider search can still find lower ones. A sputtered or ALD film isn't made so, and its structure may differ.", "known_errors": "Such a form is almost never the stable one, and many sites have none. Of about 2,100, 99% lay over the mean of the two neighbouring charges in HSE06, and a neutral H atom by 1.7 to 3.2 eV. In eight small radicals in r²SCAN, each element's largest principal values were on average within 3% of those of PySCF with all electrons. In another, whose spin lies in a p orbital of O, r²SCAN's isotropic part there was 50% too large, and HSE06's 4%. At a Zn with spin in its d shell, the core's term that is left out can exceed the isotropic coupling. In six defects' cells in r²SCAN, four k-points moved the largest isotropic coupling by at most 3%, though in three the gap closed, so a larger cell, which wasn't tried, might not hold the electron so. LAK's and HSE06's values are at r²SCAN's structure, and would differ at their own. No second code has repeated a film.", "lab_check": "Against the largest principal values at ten nuclei, of interstitial Zn in ZnSe, H in CaF₂, muonium in MgO and the radicals ZnH, GaO and InO, HSE06's median miss was 5%, with eight within 30%, which passes our bars of 15% and three quarters. r²SCAN's was 5%, and LAK's 6%. But the only Ga and In among them, in GaO and InO, were 46 and 68% too small in HSE06, 30 and 44% in r²SCAN, and 10 and 12% in LAK. We found no measured coupling of a vacancy, or in a film.", "series": "Hyperfine couplings: oxygen vacancies in amorphous In–Ga–Zn oxide (In:Ga:Zn = 1:2:1)", "cell": {"name": "cell 4, site 139", "atoms_with_no_defect": "In18 Ga36 Zn18 O99", "side_Å": 12.97, "film's_density_g/cm³": 5.66}, "charge": "+1", "metals_about_the_vacant_site_in_the_perfect_film": "Ga3", "atoms_within_4_Å_of_the_defect_or_described_below,_by_their_numbers_in_this_cell,_xyz_in_Å": "the vacant site: 0.00 0.00 0.00; Ga 29: -0.60 -0.89 1.37; Ga 45: 1.02 1.46 0.61; O 152: 0.69 0.37 -2.19; Ga 30: -1.11 0.10 -2.37; O 94: 0.22 2.60 -0.65; O 146: -0.99 -2.58 0.49; O 76: -2.28 1.00 -1.31; O 109: 2.74 0.85 0.47; O 164: -2.47 -0.48 1.55; O 102: 0.58 -1.33 2.70; O 134: -0.93 0.95 2.86; Ga 42: 0.99 2.23 -2.32; O 129: -1.24 -1.71 -2.63; Zn 57: -3.33 0.81 0.21; O 108: 1.07 2.69 1.94; Zn 71: 2.13 -0.83 -2.66; In 10: -1.47 -3.36 -1.41; Ga 25: -0.55 2.78 2.81; Ga 38: 3.99 1.28 -0.87", "about_this_form": ["A wider search in r²SCAN has since found a lower form at this site and charge."], "electrons": "one more than O²⁻, OH⁻, H⁻ and H₂ need", "spin's_spread": {"r²SCAN": 0.048, "LAK": 0.049, "HSE06": 0.042}, "atom_with_the_most_spin_in_its_sphere": {"r²SCAN": "Ga 29", "LAK": "Ga 29", "HSE06": "Ga 29"}, "nuclei,_which_are_any_H_and_the_atoms_with_the_most_spin_or_contact_density": [{"nucleus": "⁶⁹Ga of atom 29", "neighbours": "O at 1.83, 1.93 and 1.94 Å; nearest metal Ga at 2.95 Å", "from_the_defect_Å": 1.74, "in_the_perfect_film": "O at 1.82, 1.83, 1.91 and 1.94 Å; nearest metal Zn at 3.16 Å", "moved_from_there_Å": 0.24, "spin_in_s,_p_and_d": {"r²SCAN": "0.061 0.077 0.011", "LAK": "0.060 0.074 0.011", "HSE06": "0.064 0.080 0.013"}, "isotropic_coupling_MHz": {"r²SCAN": 1165, "LAK": 1150, "HSE06": 1199}, "principal_values_MHz": {"r²SCAN": [1111, 1113, 1270], "LAK": [1093, 1095, 1261], "HSE06": [1142, 1145, 1309]}}, {"nucleus": "⁶⁹Ga of atom 45", "neighbours": "O at 1.82, 1.83 and 1.87 Å; nearest metal Ga at 2.95 Å", "from_the_defect_Å": 1.88, "in_the_perfect_film": "O at 1.83, 1.85, 1.86 and 1.89 Å; nearest metal Ga at 3.05 Å", "moved_from_there_Å": 0.16, "spin_in_s,_p_and_d": {"r²SCAN": "0.052 0.076 0.010", "LAK": "0.052 0.074 0.010", "HSE06": "0.054 0.079 0.012"}, "isotropic_coupling_MHz": {"r²SCAN": 986, "LAK": 988, "HSE06": 1000}, "principal_values_MHz": {"r²SCAN": [934, 936, 1089], "LAK": [932, 934, 1097], "HSE06": [945, 948, 1107]}}, {"nucleus": "¹⁷O of atom 102", "neighbours_(and_how_many_O_each_metal_has)": "Ga at 1.83 Å (3 O), Ga at 1.87 Å (4 O), Zn at 2.02 Å (4 O)", "from_the_defect_Å": 3.07, "in_the_perfect_film": "Ga at 1.83 Å (4 O), Ga at 1.86 Å (4 O), Zn at 2.03 Å (4 O)", "moved_from_there_Å": 0.09, "spin_in_s,_p_and_d": {"r²SCAN": "0.004 0.072 0.000", "LAK": "0.004 0.075 0.000", "HSE06": "0.004 0.068 0.000"}, "isotropic_coupling_MHz": {"r²SCAN": -30.6, "LAK": -34.2, "HSE06": -30.0}, "principal_values_MHz": {"r²SCAN": [-15.9, -16.2, -59.7], "LAK": [-19.8, -20.1, -62.6], "HSE06": [-16.0, -16.2, -57.7]}}, {"nucleus": "¹⁷O of atom 134", "neighbours_(and_how_many_O_each_metal_has)": "Ga at 1.86 Å (4 O), Ga at 1.94 Å (5 O), Zn at 1.96 Å (4 O)", "from_the_defect_Å": 3.16, "in_the_perfect_film": "Ga at 1.84 Å (4 O), Ga at 1.90 Å (5 O), Zn at 1.94 Å (4 O)", "moved_from_there_Å": 0.04, "spin_in_s,_p_and_d": {"r²SCAN": "0.004 0.062 0.000", "LAK": "0.004 0.061 0.000", "HSE06": "0.004 0.057 0.000"}, "isotropic_coupling_MHz": {"r²SCAN": -35.4, "LAK": -38.4, "HSE06": -34.0}, "principal_values_MHz": {"r²SCAN": [-23.2, -23.3, -59.7], "LAK": [-26.8, -26.9, -61.5], "HSE06": [-22.4, -22.5, -57.1]}}, {"nucleus": "⁶⁹Ga of atom 38", "neighbours": "O at 1.88, 1.91, 1.93, 1.99 and 1.99 Å; nearest metal In at 2.71 Å", "from_the_defect_Å": 4.28, "in_the_perfect_film": "O at 1.85, 1.90, 1.94, 1.98 and 2.05 Å; nearest metal In at 2.70 Å", "moved_from_there_Å": 0.07, "spin_in_s,_p_and_d": {"r²SCAN": "0.001 0.002 0.001", "LAK": "0.001 0.002 0.001", "HSE06": "0.001 0.002 0.001"}, "isotropic_coupling_MHz": {"r²SCAN": 24.1, "LAK": 21.8, "HSE06": 22.2}, "principal_values_MHz": {"r²SCAN": [22.2, 22.7, 27.3], "LAK": [19.8, 20.3, 25.4], "HSE06": [20.5, 20.8, 25.4]}}, {"nucleus": "⁶⁹Ga of atom 25", "neighbours": "O at 1.81, 1.84, 1.86 and 1.89 Å; nearest metal Ga at 3.01 Å", "from_the_defect_Å": 3.99, "in_the_perfect_film": "O at 1.83, 1.84, 1.84 and 1.91 Å; nearest metal Ga at 3.06 Å", "moved_from_there_Å": 0.04, "spin_in_s,_p_and_d": {"r²SCAN": "-0.001 -0.001 0.001", "LAK": "-0.001 -0.001 0.001", "HSE06": "-0.001 -0.001 0.001"}, "isotropic_coupling_MHz": {"r²SCAN": -16.4, "LAK": -18.9, "HSE06": -14.5}, "principal_values_MHz": {"r²SCAN": [-15.7, -16.5, -17.1], "LAK": [-18.2, -19.1, -19.5], "HSE06": [-13.8, -14.5, -15.0]}}], "ESR_pattern's_standard_deviation_mT": {"whole": {"r²SCAN": 61.1, "LAK": 60.7, "HSE06": 62.5}, "without_the_nucleus_that_adds_most": {"r²SCAN": 39.5, "LAK": 39.6, "HSE06": 40.1}}, "run_times": ["r²SCAN single point with spin, and hyperfine couplings, in VASP (170 atoms): 1,600 s on 16 vCPUs (AMD EPYC).", "LAK single point with spin, and hyperfine couplings, in VASP (170 atoms): 1,464 s on 16 vCPUs (Intel Xeon).", "HSE06 single point with spin, and hyperfine couplings, in VASP (170 atoms): 4,596 s on 32 vCPUs (Intel Xeon)."]}